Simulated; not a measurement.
{"material": "amorphous SiO₂/largely crystalline HfO₂ with an oxide layer of 75% Al and 25% Ce", "family": "dipole layers between amorphous silica and largely crystalline hafnia", "design": {"dopant": "Al", "codopant": "Ce", "share": 25}, "added_cations_1e14_per_cm2": {"Al": 5.44, "Ce": 1.81}, "method": "Learned potentials made this structure. NEP89 quenched the two films, and PET-MAD relaxed them, and then, with every mass set to 25 u, melted the middle of the stack at 5000 K, held it at 3200 K for 4.5 ps, cooled it to 1400 K in 9 ps and then to 100 K, and relaxed it. r²SCAN at 500 eV (PAW, Γ point, dipole correction) then relaxed it for up to 12 steps, towards 0.12 eV/Å. Atoms tagged 0 stayed where the potentials put them, and those tagged 2 moved as one body. The undoped stacks' and crystalline oxides' values were calculated beforehand in the DFT code, with the same PAW files. A threshold shift is the vacuum step of a blank, which is the same stack with a layer of HfO₂, less this stack's.", "check_against_measurements": "This method missed its check: for six elements, differences between mean shifts were 0.32 V off, where 0.25 was allowed and predicting no change gives 0.44. That supports a large change's direction, and not its size. The other quantities are unchecked. Measured with Al alone, in other stacks: +40 mV for each 10¹⁴/cm² (Suarez-Segovia et al., IEEE Electron Device Letters), and +0.12 V for 0.56 nm of its oxide (Zheng et al., IEEE Transactions on Electron Devices, 2022). No measured shift was compared for Ce.", "limits": "There is no silicon channel, gate metal or fixed charge, and the layer was put at the interface by hand. The potentials have no explicit long-range electrostatics. PET-MAD's energies favour large dipoles more than r²SCAN's do, so it probably exaggerates differences between layers. The slab's free faces can set its gap. The melt's height is fixed by an assumed volume for each oxide, which the added thickness mostly repeats.", "note": "This is one small glass. Its step scatters from glass to glass by 0.6 to 1.2 V, depending on the layer, so only the mean of many is a prediction. A state's shares are as the DFT code divides it among the atoms, and another division would give other shares.", "zero_of_the_shifts": "The blank only adds HfO₂ to HfO₂, which should shift nothing, yet its vacuum step lies 0.26 ± 0.05 V from that of the stack with no layer, for an unknown cause. So the zero of these shifts is unsure by about that much, and those from the blank were mostly more negative than the measured ones. This layer's mean shift is negative from the blank and positive from the stack with no layer, so the calculation doesn't show which way it moves a threshold.", "threshold_shift_of_all_cells_V": {"mean": -0.021, "standard_error": 0.073, "cells": 122, "mean_from_the_stack_with_no_layer": 0.248}, "r2SCAN": {"vacuum_step_hafnia_less_silica_eV": -1.154, "slab_gap_eV": 1.06, "highest_filled_state_shares": {"O": 0.91, "Si": 0.0, "Hf": 0.05, "Al": 0.0, "Ce": 0.03}, "lowest_empty_state_shares": {"O": 0.05, "Si": 0.0, "Hf": 0.0, "Al": 0.0, "Ce": 0.95}, "threshold_shift_V": -0.468, "largest_force_left_eV_per_angstrom": 0.855, "dopants": {"Al": {"effective_coordination_number": 4.2, "oxygen_bond_angstrom": 1.789, "share_of_its_oxygens_on_Si": 0.36, "share_of_its_oxygens_on_Hf": 0.64}, "Ce": {"effective_coordination_number": 2.7, "oxygen_bond_angstrom": 2.072, "share_of_its_oxygens_on_Si": 0.33, "share_of_its_oxygens_on_Hf": 0.5}}, "Si_O_Si_bridges": 41, "oxygens_on_one_Si": 14, "O_O_bonds": 0}, "structure_from_the_learned_potentials": {"cell_angstrom": [10.5, 10.5, 29.0], "elements": "O Si O Si O O O Si Si Si Si O O O O O O O Si O O O O O O O O Si Si O O O Si Si Si Si O O O O O Si O Si Si O O Si O O O Si Si Si O O Si O O O O O O O O O O Si Si O O Si O O O O Hf O Hf O Hf O O O O O O O Hf O O O O Hf O Hf Hf Hf Hf Hf O O O O O O O O Hf Hf O O O O O O O O Hf Hf O O Hf O Hf O O Hf O Hf O Hf O O Hf O Hf O Hf Hf O Hf O O O O O O O O O Al Al Al O Al Ce O O O Al Al Ce O O", "tags": "111000110111011110001100110111010010110011110001111000000001000001000001122112111111121221121221221122221211112111222112122222222112112122121122111111111111111111111", "positions_angstrom": [[7.941, 5.938, 12.696], [1.635, 2.741, 11.688], [6.735, 2.314, 10.222], [8.991, 2.382, 6.526], [5.299, 9.043, 7.425], [9.316, 6.219, 5.44], [1.763, 2.298, 13.209], [9.598, 1.296, 11.223], [4.609, 7.704, 8.008], [10.424, 0.88, 16.11], [6.938, 2.267, 11.83], [1.83, 10.255, 10.384], [9.418, 9.768, 7.787], [0.355, 2.182, 10.845], [7.205, 5.34, 10.054], [3.382, 7.092, 11.868], [4.042, 5.219, 9.972], [3.86, 3.095, 8.313], [1.38, 1.75, 6.885], [6.755, 5.609, 5.432], [2.357, 4.399, 15.043], [4.691, 7.685, 9.624], [10.026, 8.776, 5.439], [5.055, 3.831, 6.173], [6.526, 3.782, 12.246], [8.822, 0.845, 9.899], [8.08, 2.36, 7.88], [4.426, 6.586, 10.78], [0.678, 5.042, 10.327], [0.711, 2.284, 15.741], [10.437, 7.407, 7.638], [8.6, 2.241, 12.125], [5.292, 5.45, 6.106], [2.692, 6.386, 6.457], [2.635, 0.927, 9.623], [8.342, 5.941, 9.066], [5.667, 6.274, 11.803], [9.671, 5.227, 9.771], [0.071, 2.704, 6.798], [8.96, 0.892, 5.821], [1.678, 4.114, 9.461], [1.321, 5.579, 15.027], [1.19, 6.523, 10.544], [0.649, 9.489, 11.174], [9.948, 10.167, 6.289], [8.339, 5.241, 7.625], [8.464, 3.611, 5.607], [7.571, 1.48, 9.117], [10.121, 10.483, 11.96], [1.276, 8.598, 12.329], [6.421, 1.01, 12.629], [4.161, 2.634, 6.791], [5.199, 0.071, 7.94], [8.218, 5.172, 6.006], [0.951, 0.298, 6.287], [2.693, 2.35, 6.119], [10.4, 7.28, 6.007], [2.547, 5.174, 7.55], [3.906, 0.121, 8.918], [10.267, 8.717, 10.046], [8.208, 7.57, 8.906], [5.4, 6.366, 7.473], [3.919, 6.022, 5.423], [6.625, 0.3, 8.648], [1.715, 1.569, 8.448], [2.884, 2.102, 10.779], [4.995, 1.237, 6.814], [9.597, 8.398, 8.637], [3.162, 4.442, 8.878], [3.12, 7.67, 7.351], [1.366, 6.71, 5.605], [6.939, 5.248, 11.651], [3.612, 9.768, 17.748], [1.834, 9.832, 23.573], [1.835, 6.334, 23.577], [6.129, 7.89, 17.613], [3.996, 4.707, 19.474], [1.832, 2.832, 23.574], [3.714, 8.182, 19.444], [0.162, 6.101, 19.837], [4.532, 0.506, 16.254], [2.851, 6.348, 19.854], [3.004, 2.909, 19.983], [1.498, 8.014, 18.537], [3.682, 2.04, 15.516], [4.239, 4.584, 21.564], [8.188, 6.553, 19.578], [9.488, 4.59, 21.563], [2.984, 8.083, 23.149], [5.005, 6.791, 14.875], [9.4, 4.783, 17.592], [9.492, 8.082, 21.564], [5.421, 2.932, 20.009], [2.981, 1.082, 23.146], [6.76, 1.085, 21.76], [6.829, 7.26, 13.811], [0.398, 9.832, 22.044], [5.649, 6.334, 22.048], [9.957, 7.966, 19.35], [6.833, 8.092, 19.388], [9.485, 1.089, 21.561], [1.514, 4.584, 21.759], [9.525, 9.836, 23.512], [9.523, 2.836, 23.514], [5.427, 9.553, 19.913], [9.527, 6.334, 23.519], [5.423, 6.588, 19.932], [5.566, 4.483, 17.898], [3.927, 1.069, 19.483], [9.111, 4.688, 19.493], [6.764, 4.585, 21.758], [1.081, 6.331, 16.474], [7.858, 8.866, 13.822], [2.213, 1.444, 18.242], [4.235, 1.084, 21.564], [7.086, 6.334, 23.577], [4.276, 9.835, 23.521], [0.068, 2.921, 19.785], [5.499, 6.268, 16.746], [8.23, 1.084, 23.145], [0.178, 9.942, 19.8], [4.276, 6.331, 23.517], [8.235, 8.083, 23.148], [1.519, 8.083, 21.758], [2.981, 4.582, 23.148], [7.082, 2.836, 23.575], [6.766, 8.082, 21.76], [5.645, 2.835, 22.047], [7.085, 9.832, 23.574], [9.088, 0.955, 19.443], [9.155, 0.996, 15.142], [5.647, 9.833, 22.048], [7.435, 6.497, 15.642], [8.209, 9.62, 19.414], [0.396, 2.834, 22.044], [6.129, 0.108, 15.31], [8.233, 4.584, 23.147], [1.51, 1.083, 21.757], [9.307, 6.228, 16.328], [0.398, 6.335, 22.048], [3.722, 6.686, 17.583], [1.557, 10.04, 18.101], [4.241, 8.089, 21.566], [4.272, 2.833, 23.516], [5.462, 8.813, 13.173], [2.221, 4.491, 18.223], [0.901, 10.1, 16.203], [5.336, 1.479, 17.958], [7.964, 2.736, 19.065], [1.073, 4.334, 11.8], [3.334, 9.892, 14.977], [1.618, 2.983, 18.89], [6.268, 2.906, 18.477], [1.654, 6.919, 12.134], [1.748, 6.631, 13.87], [1.986, 6.279, 18.078], [3.538, 8.296, 13.964], [9.423, 7.814, 17.496], [2.799, 9.908, 20.015], [10.012, 0.958, 17.73], [6.618, 10.136, 13.732], [2.243, 2.678, 14.871], [9.218, 3.079, 14.437], [10.23, 5.224, 14.736], [7.848, 3.704, 15.473]]}, "structure_after_r2SCAN": {"cell_angstrom": [10.5, 10.5, 29.0], "elements": "O Si O Si O O O Si Si Si Si O O O O O O O Si O O O O O O O O Si Si O O O Si Si Si Si O O O O O Si O Si Si O O Si O O O Si Si Si O O Si O O O O O O O O O O Si Si O O Si O O O O Hf O Hf O Hf O O O O O O O Hf O O O O Hf O Hf Hf Hf Hf Hf O O O O O O O O Hf Hf O O O O O O O O Hf Hf O O Hf O Hf O O Hf O Hf O Hf O O Hf O Hf O Hf Hf O Hf O O O O O O O O O Al Al Al O Al Ce O O O Al Al Ce O O", "tags": "111000110111011110001100110111010010110011110001111000000001000001000001122112111111121221121221221122221211112111222112122222222112112122121122111111111111111111111", "positions_angstrom": [[7.828, 6.013, 12.773], [1.621, 2.873, 11.671], [6.751, 2.432, 10.162], [8.991, 2.382, 6.526], [5.299, 9.043, 7.425], [9.316, 6.219, 5.44], [1.817, 2.452, 13.17], [9.552, 1.389, 11.338], [4.609, 7.704, 8.008], [10.078, 1.231, 16.032], [6.882, 2.327, 11.775], [1.805, 10.295, 10.366], [9.418, 9.768, 7.787], [0.247, 2.367, 10.957], [7.213, 5.37, 10.082], [3.298, 6.932, 11.928], [4.04, 5.195, 9.985], [3.86, 3.095, 8.313], [1.38, 1.75, 6.885], [6.755, 5.609, 5.432], [2.031, 4.597, 15.197], [4.608, 7.688, 9.632], [10.026, 8.776, 5.439], [5.055, 3.831, 6.173], [6.499, 3.843, 12.262], [8.801, 0.92, 9.988], [8.08, 2.36, 7.88], [4.344, 6.585, 10.788], [0.705, 5.112, 10.222], [0.251, 2.632, 15.533], [10.437, 7.407, 7.638], [8.489, 2.239, 12.264], [5.292, 5.45, 6.106], [2.692, 6.386, 6.457], [2.638, 0.95, 9.62], [8.342, 5.941, 9.066], [5.638, 6.355, 11.768], [9.668, 5.246, 9.765], [0.071, 2.704, 6.798], [8.96, 0.892, 5.821], [1.654, 4.1, 9.401], [0.972, 5.753, 15.048], [1.217, 6.608, 10.361], [0.621, 9.54, 11.152], [9.948, 10.167, 6.289], [8.339, 5.241, 7.625], [8.464, 3.611, 5.607], [7.571, 1.496, 9.128], [10.168, 10.562, 11.994], [1.297, 8.592, 12.236], [6.192, 1.063, 12.411], [4.161, 2.634, 6.791], [5.199, 0.071, 7.94], [8.218, 5.172, 6.006], [0.951, 0.298, 6.287], [2.693, 2.35, 6.119], [10.4, 7.28, 6.007], [2.547, 5.174, 7.55], [3.906, 0.121, 8.918], [10.207, 8.765, 10.061], [8.208, 7.57, 8.906], [5.4, 6.366, 7.473], [3.919, 6.022, 5.423], [6.625, 0.3, 8.648], [1.715, 1.569, 8.448], [2.83, 2.151, 10.753], [4.995, 1.237, 6.814], [9.597, 8.398, 8.637], [3.162, 4.442, 8.878], [3.12, 7.67, 7.351], [1.366, 6.71, 5.605], [6.908, 5.317, 11.668], [3.368, 10.325, 17.849], [1.606, 10.38, 23.495], [1.607, 6.882, 23.499], [5.959, 8.384, 17.454], [3.775, 5.202, 19.407], [1.604, 3.379, 23.496], [3.405, 8.729, 19.448], [-0.092, 6.626, 19.73], [4.377, 0.773, 16.233], [2.607, 6.867, 19.782], [2.778, 3.432, 19.944], [1.238, 8.537, 18.452], [3.249, 2.088, 15.499], [4.011, 5.132, 21.486], [7.936, 7.107, 19.544], [9.26, 5.138, 21.485], [2.756, 8.631, 23.071], [4.767, 6.982, 14.774], [8.968, 5.36, 17.504], [9.264, 8.63, 21.486], [5.226, 3.451, 19.874], [2.753, 1.63, 23.068], [6.532, 1.633, 21.682], [6.571, 7.402, 13.714], [0.17, 10.38, 21.966], [5.421, 6.882, 21.97], [9.689, 8.5, 19.295], [6.566, 8.628, 19.269], [9.257, 1.636, 21.483], [1.286, 5.132, 21.681], [9.297, 10.384, 23.434], [9.295, 3.384, 23.436], [5.175, 10.09, 19.833], [9.299, 6.882, 23.441], [5.183, 7.141, 19.842], [5.274, 5.003, 17.849], [3.696, 1.574, 19.401], [8.838, 5.225, 19.44], [6.536, 5.133, 21.68], [0.809, 6.746, 16.387], [7.58, 9.021, 13.752], [1.925, 1.973, 18.215], [4.007, 1.631, 21.486], [6.858, 6.881, 23.499], [4.048, 10.383, 23.443], [-0.162, 3.479, 19.72], [5.222, 6.732, 16.702], [8.002, 1.632, 23.067], [-0.078, 10.475, 19.732], [4.048, 6.879, 23.439], [8.007, 8.631, 23.07], [1.291, 8.631, 21.68], [2.753, 5.129, 23.07], [6.854, 3.384, 23.497], [6.538, 8.63, 21.682], [5.417, 3.383, 21.969], [6.857, 10.38, 23.496], [8.824, 1.481, 19.39], [8.736, 1.296, 15.143], [5.419, 10.381, 21.97], [7.216, 6.663, 15.549], [7.95, 10.151, 19.373], [0.168, 3.382, 21.966], [5.899, 0.502, 15.102], [8.005, 5.132, 23.069], [1.282, 1.631, 21.679], [9.099, 6.814, 16.273], [0.17, 6.883, 21.97], [3.461, 7.215, 17.484], [1.286, 10.577, 18.061], [4.013, 8.637, 21.488], [4.044, 3.381, 23.438], [5.169, 8.952, 13.082], [1.979, 5.015, 18.181], [0.62, 10.512, 16.136], [5.099, 1.938, 17.85], [7.741, 3.248, 19.06], [1.181, 4.525, 11.73], [3.294, 9.695, 15.355], [1.397, 3.52, 18.868], [6.082, 3.398, 18.268], [1.552, 6.839, 12.05], [1.426, 6.678, 13.796], [1.75, 6.797, 18.022], [3.234, 8.463, 13.896], [9.131, 8.388, 17.44], [2.503, 10.452, 20.034], [9.731, 1.406, 17.649], [6.319, 10.27, 13.603], [1.894, 2.905, 14.854], [8.313, 3.425, 14.916], [9.869, 5.372, 14.866], [6.972, 3.409, 16.299]]}, "run_times": ["melt and quench of 2 cells with the learned potential PET-MAD, 64 runs (165 atoms): 2,062 to 5,563 s each on 4 vCPUs (AMD EPYC, Intel Xeon).", "r²SCAN relaxation, 128 runs (165 atoms): 349 to 7,947 s each on 16 vCPUs (AMD EPYC, Intel Xeon).", "HSE06 single point, 4 runs (165 atoms): 695 to 924 s each on 16 vCPUs (AMD EPYC)."]}